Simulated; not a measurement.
{"formula": "TiRuRh2", "space_group": "P4/mmm", "property": "relaxed structure and formation energy", "method": {"name": "r²SCAN", "program": "dft", "known_error": "On alloys and other crystals with few anions or none in our tests, it missed measured formation enthalpies by 0.05 eV per atom and volumes by 1.5% on average. Its competing phases and elements may have used any of our builds. Put on one zero, their energies agreed within 0.13 meV per atom in nine of ten, but about one magnetic run in fifty ended in another state."}, "notes": ["A learned potential took the relaxation's first steps, and DFT finished it. No distortion of lower symmetry was looked for, except any that an order of spins or orbitals brings, so the crystal may be unstable against one.", "The hull is built from a list of measured and predicted phases of these elements, in the same method. Most of those were relaxed by a learned potential and then loosely by DFT, which in a few left the potential's cell as it was.", "In our tests the cohesive energies of 22 transition metals missed by 0.4 eV per atom on average, and a compound carries its elements' errors in proportion.", "The states at the Fermi level are averaged over about 0.1 eV.", "The formation energy is relative to ω-Ti (lower in r²SCAN than its usual form), hcp Ru and fcc Rh.", "Our list of phases has no other structure of this formula, so none was compared."], "values": {"formation_energy_eV_per_atom": -0.509, "energy_above_hull_meV_per_atom": 80, "cohesive_energy_eV_per_atom": 5.97, "band_gap_eV": 0.0, "states_at_fermi_level_per_eV_per_atom": 1.1, "unenhanced_sommerfeld_coefficient_mJ_per_K2_per_mol_of_atoms": 2.6, "density_g_per_cm3": 10.55, "volume_Å3_per_atom": 13.95, "magnetic_order": "none", "dimensions_of_bonding": 3, "is_polar": false, "nearest_neighbours_Å": {"Ru–Rh": 2.7, "Ti–Rh": 2.7}, "neighbours": {"Ti": "8 Rh at 2.70 Å and 4 Ru at 2.71 Å [cuboctahedron]", "Ru": "8 Rh at 2.70 Å and 4 Ti at 2.71 Å [cuboctahedron]", "Rh": "4 Ti at 2.70 Å, 4 Ru at 2.70 Å and 4 Rh at 2.71 Å [cuboctahedron]"}, "shortest_distances_of_other_pairs_Å": {"Ti–Ti": 3.81, "Ru–Ru": 3.81}, "lowest_mixture_of_other_formulas": [{"formula": "TiRh2", "space_group": "Pnma", "share_of_atoms": 0.75, "formation_energy_eV_per_atom": -0.785, "structure_is_from": "OQMD"}, {"formula": "Ru", "share_of_atoms": 0.25}], "energy_above_that_mixture_meV_per_atom": 80}, "structure": {"cell": {"a": 3.826, "c": 3.813}, "sites": [["Ti", "1a", 0, 0, 0], ["Ru", "1c", 0.5, 0.5, 0], ["Rh", "2e", 0, 0.5, 0.5]], "relaxed_in": "r²SCAN", "before_relaxation": {"source": "a calculated one from the Alexandria database", "space_group": "P4/mmm", "cell": {"a": 3.862, "c": 3.843}, "sites": [["Ti", "1a", 0, 0, 0], ["Ru", "1c", 0.5, 0.5, 0], ["Rh", "2e", 0, 0.5, 0.5]]}}, "notes_on_the_results": {"notes": ["No lower state came from starting with parallel or opposed spins. The first, coarse run had moments, which died in the relaxation."]}, "run_times": {"relaxation_and_ground_state": ["The learned potential PET-MAD, first guess at the structure, which DFT may not use (4 atoms): 14 s on 4 vCPUs (AMD EPYC).", "r²SCAN single point, 16 runs: from 5 s (4 atoms, 588 k-points, light settings) to 21 s (8 atoms, 320 k-points, spin-polarised, light settings) on 4 vCPUs, summing to 2.6 min.", "r²SCAN relaxation, 2 runs (4 atoms, 640 k-points, spin-polarised): 15 s (5 steps) and 18 s (4 steps) on 4 vCPUs (Intel Xeon).", "r²SCAN relaxation (4 atoms, 3,718 k-points, 5 steps): 10 s on 16 vCPUs (AMD EPYC).", "r²SCAN single point with band energies (4 atoms, 700 k-points, bands at 322 k-points): 8 s on 4 vCPUs (AMD EPYC).", "Together these used 17 vCPU-minutes."]}}